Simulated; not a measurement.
{"reaction": "ScCp2(CF3) → ScCp2 + CF3", "what": "Loss of CF3 from bis(cyclopentadienyl)(trifluoromethyl)scandium as a radical, in the gas", "ligands": {"Cp": "cyclopentadienyl", "CF3": "trifluoromethyl"}, "about": "Each species is calculated as one uncharged molecule in vacuum, in its lowest form found, whatever its form in a real solid, liquid or vapour. Molecules are chosen to fill series, and some have never been made.", "series": ["Loss of CF3 from MCp2(CF3) as a radical, in the gas", "Loss of X from ScCp2X as a radical, in the gas", "Loss of CF3 from Sc(CF3)Z2 as a radical, in the gas"], "method": {"program": "The DFT code, in Gaussian basis sets, with all electrons and scalar relativity (X2C).", "structures": "Shapes, conformers and spins were searched with the learned potential OrbMol-v2. The lowest few of each spin were then relaxed in PBE0-D3(BJ), which also gave the harmonic vibrations. That used x2c-TZVPPall on C and H, and the energies' basis on other atoms.", "energies": "Single points on those structures, each with a search for lower electronic states, in x2c-TZVPPall (quadruple zeta from K on) with added diffuse functions, and with no counterpoise correction. Open shells are unrestricted, and so is a singlet where that lowers it. Each species has the spin that is lowest in ωB97M-V, which is the main method. ωB97M(2) is a double hybrid. Its second-order term can fail badly for a partly filled d shell, above all in the first row.", "CCSD(T)": "On restricted Hartree–Fock orbitals, in x2c-TZVPPall, plus MP2's change on going to x2c-QZVPPall with added diffuse functions. Hf to Hg instead have cc-pwCVTZ-PP and cc-pwCVQZ-PP, with core potentials. The valence is correlated, with any shells just under it, and the rest is frozen. It isn't extrapolated to a complete basis.", "thermal_terms": "An ideal gas at 1 bar, of rigid rotors with PBE0-D3(BJ)'s unscaled harmonic vibrations. The entropy of modes under about 100 cm⁻¹ is damped by Grimme's formula. Only one conformer counts, so entropies and free energies of floppy molecules are rough. All the methods share these terms, and the spin–orbit shift.", "charges_and_bond_orders": "Intrinsic charges and spin populations come from the DFT code's own form of intrinsic atomic orbitals, and bond orders are Wiberg–Mayer indices in similar orbitals.", "spin_orbit_coupling": "Only degenerate radicals' first-order lowering is counted, from their PBE0 orbitals, or for a free atom from the DFT code's built-in PBE atom."}, "check_against_measurements": "This reaction counts as unchecked, as the check had too few cases like it. On 30 measured transition metals' bond enthalpies (nearly all to F, Cl or methyl, and none of them to Zr or Hf), ωB97M-V is off by a mean of 18 kJ/mol (4.8%), and passes the marks that were set beforehand.", "check_of_the_search": "Of 139 random reactions that were searched again, with 2.5 times the effort and other random starts, 0 of 263 species and 2 of 32 saddles came out over 4 kJ/mol lower. The largest fall in a barrier was 41 kJ/mol (13%). The reaction enthalpies moved by a mean of 0.1 kJ/mol (0.04%). That leaves out 1 whose repeat hadn't ended.", "products_less_reactants": {"enthalpy_at_298_K_kJ_per_mol": {"ωB97M-V": 330.0, "PBE0-D3(BJ)": 297.9, "r²SCAN-D4": 312.9, "ωB97M(2)": 338.2, "CCSD(T)": 341.2}, "agreement": "The 5 values agree on its sign. They span 43 kJ/mol, or 13% of ωB97M-V's.", "its_parts_kJ_per_mol": {"ωB97M-V electronic energy": 337.8, "spin–orbit shift": -0.6, "PBE0-D3(BJ) zero-point energy": -9.2, "heating to 298 K": 2.1}, "PBE0-D3(BJ)_entropy_at_298_K_J_per_mol_K": 187, "ωB97M-V_Gibbs_energy_at_1_bar_kJ_per_mol": {"298 K": 274, "500 K": 237, "700 K": 202}, "D3(BJ)_dispersion's_part_of_PBE0's_value_kJ_per_mol": 17.3}, "the_broken_bond_in_PBE0-D3(BJ)": {"ligand": "CF3", "distances_Å": {"Sc–C": 2.247}, "bond_order": 0.55, "relaxed_force_constant_N_per_m": 158, "ligand's_intrinsic_charge_e": -0.49, "ligand's_Bader_charge_e": -0.74, "electronic_energy_to_part_the_unrelaxed_fragments_kJ_per_mol": 413, "their_relaxation_afterwards_kJ_per_mol": {"the rest": -18, "the ligand": -88}}, "ceilings_on_the_rate": {"method": "A rough ceiling, as no path was searched: the equilibrium constant, times the rate at which the two products would rejoin if every collision of hard spheres 5 Å across did so, and at most kT/h. A barrier to rejoining, a change of spin or the need to line up makes the real rate lower, perhaps by powers of ten. It's the forward rate alone, in the high-pressure limit, so a small molecule at a reactor's pressure can be far slower, and a surface far faster. The rates aren't checked against measurements, and an error of 10 kJ/mol changes one 8-fold at 300 °C. The methods share their entropies, whose error can be tenfold too, and isn't in the spread.", "200 °C": {"log10_of_the_rate_per_s": {"ωB97M-V": -17.0, "PBE0-D3(BJ)": -13.5, "r²SCAN-D4": -15.1, "ωB97M(2)": -17.9, "CCSD(T)": -18.2}, "spread_across_methods_in_powers_of_ten": 4.8, "in_ωB97M-V": {"set_by": "the products' parting", "ΔH_kJ_per_mol": 328, "log10_of_the_prefactor_of_exp(−ΔH/RT)_per_s": 19.2}}, "300 °C": {"log10_of_the_rate_per_s": {"ωB97M-V": -10.8, "PBE0-D3(BJ)": -7.8, "r²SCAN-D4": -9.2, "ωB97M(2)": -11.5, "CCSD(T)": -11.8}, "spread_across_methods_in_powers_of_ten": 3.9, "in_ωB97M-V": {"set_by": "the products' parting", "ΔH_kJ_per_mol": 326, "log10_of_the_prefactor_of_exp(−ΔH/RT)_per_s": 19.0}}, "400 °C": {"log10_of_the_rate_per_s": {"ωB97M-V": -6.4, "PBE0-D3(BJ)": -3.9, "r²SCAN-D4": -5.1, "ωB97M(2)": -7.0, "CCSD(T)": -7.2}, "spread_across_methods_in_powers_of_ten": 3.4, "in_ωB97M-V": {"set_by": "the products' parting", "ΔH_kJ_per_mol": 325, "log10_of_the_prefactor_of_exp(−ΔH/RT)_per_s": 18.8}}}, "species": [{"species": "ScCp2(CF3)", "name": "bis(cyclopentadienyl)(trifluoromethyl)scandium", "formula": "C11H10F3Sc", "spin": "singlet", "starts_relaxed": {"by the learned potential": 32, "by DFT, until clearly higher": 3}, "in_PBE0-D3(BJ)": {"bonds_to_the_centre": [{"ligand": "Cp", "count": 1, "binds": "by 5 of its 5 possible donor atoms", "distances_Å": {"Sc–C": [2.448, 2.45, 2.461, 2.462, 2.472]}, "sum_of_those_bonds'_orders": 1.07, "ligand's_intrinsic_charge_e": -0.39}, {"ligand": "Cp", "count": 1, "binds": "by 5 of its 5 possible donor atoms", "distances_Å": {"Sc–C": [2.449, 2.455, 2.457, 2.459, 2.46]}, "sum_of_those_bonds'_orders": 1.08, "ligand's_intrinsic_charge_e": -0.38}, {"ligand": "CF3", "count": 1, "distances_Å": {"Sc–C": 2.247}, "bond_order": 0.55, "relaxed_force_constant_N_per_m": 158, "ligand's_intrinsic_charge_e": -0.49}], "angles_degrees": {"C–Sc–Cp": [110, 111], "Cp–Sc–Cp": [137]}, "centre's_charge_e": {"intrinsic": 1.25, "Bader": 1.84}, "dipole_moment_D": 2.99, "highest_filled_level_eV": -6.92, "orbital_gap_eV": 5.38, "zero_point_energy_kJ_per_mol": 476.5, "entropy_at_298_K_J_per_mol_K": 499, "strongest_harmonic_infrared_bands_[cm⁻¹,km/mol]": [[728, 63], [814, 254], [821, 135], [1111, 180], [1212, 230]], "atoms_Å": "Sc 0.000 0.000 0.000; C -1.566 0.152 1.892; C -2.177 0.834 0.823; C -2.453 -0.105 -0.191; C -2.016 -1.369 0.253; C -1.465 -1.211 1.543; H -1.226 0.599 2.816; H -2.372 1.893 0.773; H -2.908 0.114 -1.146; H -2.088 -2.296 -0.296; H -1.049 -1.995 2.157; C 2.051 -1.250 0.515; C 2.404 -0.275 -0.443; C 1.732 -0.578 -1.642; C 0.962 -1.742 -1.427; C 1.168 -2.162 -0.097; H 2.402 -1.295 1.536; H 3.049 0.575 -0.279; H 1.787 -0.009 -2.556; H 0.335 -2.232 -2.157; H 0.720 -3.024 0.372; F -0.843 2.956 -1.037; C 0.086 1.997 -1.025; F 0.640 2.076 0.389; F 1.093 2.475 -1.761"}}, {"species": "ScCp2", "name": "bis(cyclopentadienyl)scandium", "formula": "C10H10Sc", "spin": "doublet", "⟨S²⟩_in_ωB97M-V": 0.751, "starts_relaxed": {"by the learned potential": 32, "by DFT, until clearly higher": 2}, "in_PBE0-D3(BJ)": {"bonds_to_the_centre": [{"ligand": "Cp", "count": 2, "binds": "by 5 of its 5 possible donor atoms", "distances_Å": {"Sc–C": [2.399, 2.401, 2.453, 2.457, 2.49]}, "sum_of_those_bonds'_orders": 1.05, "ligand's_intrinsic_charge_e": -0.58}], "angles_degrees": {"Cp–Sc–Cp": [179]}, "centre's_charge_e": {"intrinsic": 1.16, "Bader": 1.52}, "centre's_intrinsic_spin_population": 0.86, "dipole_moment_D": 0.36, "highest_filled_level_eV": -3.63, "orbital_gap_eV": 2.68, "zero_point_energy_kJ_per_mol": 435.0, "entropy_at_298_K_J_per_mol_K": 422, "strongest_harmonic_infrared_bands_[cm⁻¹,km/mol]": [[394, 21], [748, 80], [790, 176], [1004, 65], [1029, 53]], "atoms_Å": "Sc 0.000 0.000 0.000; C -1.691 0.811 1.496; C -2.271 -0.244 0.739; C -1.635 -1.451 1.122; C -0.672 -1.145 2.106; C -0.701 0.245 2.338; H -1.988 1.849 1.474; H -3.087 -0.151 0.038; H -1.858 -2.436 0.740; H -0.018 -1.855 2.593; H -0.088 0.781 3.047; C 0.988 1.532 -1.558; C 2.082 0.999 -0.831; C 2.183 -0.373 -1.136; C 1.160 -0.701 -2.049; C 0.415 0.475 -2.316; H 0.682 2.568 -1.576; H 2.735 1.550 -0.170; H 2.915 -1.058 -0.733; H 0.986 -1.676 -2.480; H -0.405 0.562 -3.012"}}, {"species": "CF3", "name": "trifluoromethyl radical", "formula": "CF3", "smiles": "F[C](F)F", "spin": "doublet", "⟨S²⟩_in_ωB97M-V": 0.752}], "run_times": ["search over shapes, conformers and spins, with the learned potential OrbMol-v2, 3 runs (4 to 25 atoms): 13 to 215 s each on 4 vCPUs (AMD EPYC).", "PBE0-D3(BJ) relaxations and vibrations, in the DFT code (25 atoms): 417 s on 16 vCPUs (AMD EPYC).", "single points in four functionals, with PBE0's charges and bond orders, in the DFT code (25 atoms): 222 s on 16 vCPUs (AMD EPYC).", "PBE0-D3(BJ) relaxations and vibrations, in the DFT code (21 atoms): 555 s on 8 vCPUs (AMD EPYC).", "single points in four functionals, with PBE0's charges and bond orders, in the DFT code (21 atoms): 391 s on 8 vCPUs (AMD EPYC).", "PBE0-D3(BJ) relaxations and vibrations, in the DFT code (4 atoms): 25 s on 4 vCPUs (AMD EPYC).", "single points in four functionals, with PBE0's charges and bond orders, in the DFT code (4 atoms): 10 s on 4 vCPUs (AMD EPYC).", "CCSD(T) in a triple-zeta basis, and MP2 in a quadruple-zeta one, in the DFT code, 2 runs (21 to 25 atoms): 63 to 139 s each on one H200.", "CCSD(T) in a triple-zeta basis, and MP2 in a quadruple-zeta one, in the DFT code (4 atoms): 17 s on 4 vCPUs (AMD EPYC).", "PBE0-D3(BJ) single points of the two unrelaxed fragments, in the DFT code (21 atoms): 26 s on 8 vCPUs (AMD EPYC)."]}